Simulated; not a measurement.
{"formula": "C15H9NO6", "space_group": "P-1", "property": "effective masses", "method": {"name": "r²SCAN+rVV10 without spin–orbit coupling or phonons, as the bare bands' conductivity masses, averaged over each edge's carriers at 300 K", "program": "The DFT code and BoltzTraP2 26.3.1"}, "notes": ["A carrier's mass is the harmonic mean over directions.", "The distance to the next band is the least at one k-point, among the states within 0.1 eV of the edge.", "A density-of-states mass gives the effective density of states at 300 K, and can lie under the conductivity mass where a band isn't parabolic.", "Values are capped at 50 mₑ. A heavier mass is only rough, and the interpolation's noise can make it far too light.", "Coordinates of k are in the reciprocal axes of the conventional cell."], "caution": "The crystal's structure or ground state is in some doubt; see the notes after the results.", "structure": {"cell": {"a": 7.742, "b": 7.99, "c": 11.011, "alpha": 88.02, "beta": 67.29, "gamma": 70.08}, "sites": [["C", "2i", 0.1018, 0.012, 0.1677], ["C", "2i", 0.1155, 0.1487, 0.0886], ["C", "2i", 0.2074, 0.6481, 0.2608], ["C", "2i", 0.2242, 0.7914, 0.3111], ["C", "2i", 0.2327, 0.4815, 0.4348], ["C", "2i", 0.2328, 0.9431, 0.2322], ["C", "2i", 0.2459, 0.3176, 0.4835], ["C", "2i", 0.2393, 0.6247, 0.5005], ["C", "2i", 0.2369, 0.7896, 0.4402], ["C", "2i", 0.2554, 0.5977, 0.6232], ["C", "2i", 0.2635, 0.2951, 0.6044], ["C", "2i", 0.2607, 0.2246, 0.0702], ["C", "2i", 0.2656, 0.4374, 0.6753], ["C", "2i", 0.3786, 0.0156, 0.2143], ["C", "2i", 0.393, 0.1539, 0.1343], ["H", "2i", -0.0156, 0.9589, 0.1824], ["H", "2i", 0.0106, 0.2036, 0.0423], ["H", "2i", 0.1924, 0.6416, 0.1676], ["H", "2i", 0.2381, 0.211, 0.4302], ["H", "2i", 0.2625, 0.7058, 0.6753], ["H", "2i", 0.2764, 0.4173, 0.7705], ["H", "2i", 0.2717, 0.0515, 0.601], ["H", "2i", 0.3781, 0.3923, 0.9909], ["H", "2i", 0.4856, 0.9655, 0.2595], ["O", "2i", 0.2108, 0.4967, 0.3171], ["O", "2i", 0.2443, 0.9206, 0.493], ["O", "2i", 0.2644, 0.359, 0.9955], ["O", "2i", 0.2757, 0.1407, 0.6586], ["O", "2i", 0.3457, 0.835, 0.8201], ["O", "2i", 0.436, 0.6552, 0.9535], ["N", "2i", 0.4544, 0.7766, 0.8795]], "relaxed_in": "r²SCAN+rVV10", "starting_structure": "a measured one from the Crystallography Open Database"}, "values": {"electron_mass_mₑ": "over 50", "electron_masses_by_direction_mₑ": {"at 18° from [011]": 26, "at 7° from [01−1]": "over 50", "at 12° from the normal to the bc plane": "over 50"}, "electron_density_of_states_mass_mₑ": 17, "effective_density_of_conduction_states_at_300_K_per_cm3": 1.8e+21, "conduction_bottom_at": "zone-boundary point k = (0, 0.5, 0)", "distance_to_the_next_conduction_band_eV": 0.04, "hole_mass_mₑ": 5.1, "hole_masses_by_direction_mₑ": {"at 18° from [1−10]": 3.2, "at 19° from [110]": 4.0, "at 11° from the normal to the ab plane": 31}, "hole_density_of_states_mass_mₑ": 5.0, "effective_density_of_valence_states_at_300_K_per_cm3": 2.8e+20, "valence_top_at": "zone-boundary point k = (0.5, 0.5, 0.5)", "distance_to_the_next_valence_band_eV": 0.0}, "ground_state": {"method": "r²SCAN+rVV10", "program": "dft", "energy_above_hull_meV_per_atom": 340, "magnetic_order": "none"}, "notes_on_the_results": {"notes": ["The conduction band comes within 0.02 eV of its bottom at the zone-boundary point k = (0.5, 0.5, 0.5) too.", "Electrons, whose edge lies at the zone-boundary point k = (0, 0.5, 0): 26.4 mₑ at 18° from [011], 60 at 7° from [01−1] and 220 at 12° from the normal to the bc plane, with a harmonic mean of 51. Their band comes within 0.02 eV of that edge at the zone-boundary point k = (0.5, 0.5, 0.5), where the gap counts as direct. Their density-of-states mass, with all bands and valleys, is 17.5 mₑ. At the edge's own wavevector, the next band lies 0.09 eV higher. Among the states within 0.1 eV of the edge, that vertical distance falls to about 0.04 eV.", "The remaining notes are on the crystal's structure and ground state.", "Its volume ends 6% smaller than in the measured structure from which it began. The calculation leaves out thermal and zero-point expansion.", "In our tests on crystals of molecules, so narrow a gap in r²SCAN+rVV10 was typically 25 to 40% narrower than HSE06's, which may itself be too narrow."], "on_the_method": {"known_error": "We have no test on crystals of molecules or on bands as narrow as its electrons' and holes', whose masses depend strongly on the functional, and whose real carriers often hop as small polarons."}}, "run_times": {"this_property": ["r²SCAN+rVV10 single point with band energies, 6 runs (62 atoms, 18 k-points): from 7 s (bands at 1 k-point) to 1.7 min (bands at 320 k-points) on 16 vCPUs (Intel Xeon), summing to 5.5 min.", "BoltzTraP2, band interpolation and Boltzmann transport (62 atoms, 6 bands, 388 irreducible k-points): 7 s on 4 vCPUs (AMD EPYC).", "Together these used 89 vCPU-minutes."]}}